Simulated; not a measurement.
{"formula": "RaCo2F6", "space_group": "P-31m", "property": "refractive index and optical absorption", "method": {"name": "r²SCAN+U by independent particles, moved to HSE06's gap, without excitons, local fields, phonons or spin–orbit coupling", "program": "dft", "known_error": "We have no test on magnets, and in our tests on 54 other crystals with direct gaps over 1.2 eV, it missed the refractive index measured below the gap by 3% on average."}, "notes": ["In a magnet one shift for all transitions is crude, and those within an ion's own shell, which colour many such crystals, are missing.", "The onsets share the error of HSE06's gap. In our tests on 44 magnetic insulators of 3d metals, HSE06 missed the measured gap, mostly an edge of absorption, by 0.7 eV on average, and was usually too wide.", "Coordinates of k are in the reciprocal axes of the conventional cell.", "The remaining notes are on the crystal's structure and ground state.", "Nearly all the compounds of Ra from which the hull is built are copies of like elements' compounds, so a missing competing phase is likelier than usual.", "In our tests on five chlorides and bromides, the gap in r²SCAN with a U was up to 1.5 eV too narrow. We have tested no fluoride, whose gap may be several eV too narrow.", "r²SCAN+U can choose the wrong magnetic order, or give one to a crystal that really has none."], "caution": "Some of these results are doubtful; see the notes after them.", "structure": {"cell": {"a": 5.453, "c": 5.727}, "sites": [["Ra", "1a", 0, 0, 0], ["Co", "2d", "1/3", "2/3", 0.5], ["F", "6k", 0.3725, 0, 0.3053]], "relaxed_in": "r²SCAN+U (U = 2.3 eV on Co)", "starting_structure": "a guess, made by putting other elements into another crystal's structure, with its cell estimated from like compounds, by learned potentials and a fit to DFT's volumes"}, "values": {"refractive_index_at_long_wavelengths": 1.5, "electronic_permittivity": 2.24, "refractive_index_at_589_nm": 1.51, "refractive_index_at_589_nm_by_polarisation": {"across c": 1.51, "along c": 1.5}, "birefringence_at_long_wavelengths": 0.006, "birefringence_at_589_nm": 0.007, "abbe_number": 76, "onset_of_direct_absorption_at_1_per_μm_eV": 5.05, "onset_above_band_gap_eV": 0.19, "onset_of_direct_absorption_at_10_per_μm_eV": 7.96, "direct_absorption_at_589_nm_per_μm": 0, "efficiency_of_an_ideal_solar_cell_0.5_μm_thick_by_direct_absorption_percent": 0.0}, "ground_state": {"method": "r²SCAN+U", "program": "dft", "energy_above_hull_meV_per_atom": 37, "magnetic_order": "ferromagnetic", "kind_of_order_is_decided_in_this_method": false}, "notes_on_the_results": {"notes": ["Every transition is moved up by 1.04 eV, which makes the least direct gap 4.99 eV, as in HSE06. The band gap in HSE06 is 4.85 eV, and without a phonon or the flip of a spin nothing is absorbed between the two.", "The transition across r²SCAN+U's least direct gap, at a point near k = (0.34, 0.32, 0.44), is forbidden or nearly so: its Kane energy 2|p|²/m is under 0.01 eV. No transition at that point up to 3.0 eV higher has a mean Kane energy of 1 eV.", "Some polarisation reaches 1 per μm at 5.03 eV, but from 5.28 to 6.05 eV none does, and only at 6.08 eV do they all. By axis, it is first reached at 5.03 eV across c and 6.06 eV along c. In between, the strongest absorption falls back to 0.00 per μm, at 5.36 eV.", "Up to 12 eV, the mean ε₂, smoothed by 0.1 eV, has peaks of 1.8 at 9.1 eV and 1.8 at 10.6 eV.", "A weaker band lies below the main absorption, and the onset at 1 per μm may be either's.", "The remaining notes are on the crystal's structure and ground state.", "The magnetic order is undecided, since the lowest states are too close to rank with confidence.", "The gap depends on the order: in r²SCAN+U and on the same k-points, another state, with opposed spins and no net moment, has a gap that is 0.06 eV wider."]}, "run_times": {"this_property": ["HSE06 single point with band energies (9 atoms, 4×4×4 k-mesh, bands at 2 k-points, spin-polarised): 56 s on 16 vCPUs (Intel Xeon).", "r²SCAN+U single point with independent-particle optics, 2 runs (9 atoms, 392 k-points, spin-polarised): 78 s (1 k-point for the optics, 33 empty bands) and 20 min (46 empty bands, k·p interpolation between the k-points) on 4 vCPUs (Intel Xeon).", "Together these used 99 vCPU-minutes."]}}